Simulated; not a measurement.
{"formula": "AgMnVO4", "space_group": "Pnma", "property": "Bader charges", "method": {"name": "r²SCAN+U (U = 1.7 eV on Mn and 1 eV on V), with Bader's analysis of the density", "program": "our DFT code", "known_error": "In our tests on over 100 crystals, our DFT code's and VASP's mean charges of an element differed by 0.01 e in the median, and by about 0.3 e at most, in perchlorates, where our DFT code's match a calculation with all the electrons."}, "notes": ["Sites are numbered by element in the order of the structure's list, and are given only where an element's atoms differ by 0.05 e or more.", "A Bader charge is not an oxidation state: in a salt it's usually smaller, and in an alloy it also counts how the atoms share the space.", "Our own script averages the atoms' charges, and gives any maximum of the density on a bond between two like atoms of a non-metal or metalloid to those atoms.", "The remaining notes are on the crystal's structure and ground state.", "In our tests on oxides, the gap in r²SCAN with a U missed measured ones by 0.5 eV on average, and was about as often too wide as too narrow.", "r²SCAN+U can choose the wrong magnetic order, or give one to a crystal that really has none."], "values": {"mean_charges_e": {"Ag": 0.69, "Mn": 1.62, "V": 2.25, "O": -1.14}, "charges_of_unlike_sites_e": {"O1": -1.2, "O2": -1.16, "O3": -1.1}, "mean_basin_volumes_Å3": {"Ag": 17.5, "Mn": 10.1, "V": 7.3, "O": 13.2}}, "structure": {"cell": {"a": 9.572, "b": 6.827, "c": 5.363}, "sites": [["Ag", "4c", 0.15, 0.25, 0.4983], ["Mn", "4a", 0, 0, 0], ["V", "4c", 0.3219, 0.25, 0.0198], ["O", "4c", 0.1383, 0.25, 0.0575], ["O", "4c", 0.3814, 0.25, 0.713], ["O", "8d", 0.1153, 0.552, 0.6757]], "relaxed_in": "r²SCAN+U (U = 1.7 eV on Mn and 1 eV on V)", "starting_structure": "a calculated one from the Materials Project"}, "ground_state": {"method": "r²SCAN+U", "program": "our DFT code", "energy_above_hull_meV_per_atom": 11, "magnetic_order": "antiferromagnetic"}, "run_times": {"this_property": ["Our DFT code, r²SCAN+U single point with Bader charges (56 atoms, 60 k-points, spin-polarised): 2.0 min on 16 vCPUs (AMD EPYC)."]}}